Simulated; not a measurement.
{"formula": "Sc2Hf3Zn2", "space_group": "R3m", "property": "electric field gradients and quadrupole couplings", "method": {"name": "r²SCAN", "program": "dft", "known_error": "In our tests on 74 crystals, 83 quadrupole couplings of various elements lay typically 10% from the measured ones, and within 25% four times in five, though small ones can be far off."}, "notes": ["The gradients are for atoms at rest. Vzz is the tensor's principal value of largest size. A coupling is the size of eQVzz/h, for the isotope's tabulated quadrupole moment Q (Stone, IAEA, INDC(NDS)-0833, 2021). A site's number counts its element's sites in the structure's order.", "Spin–orbit coupling is left out, which can move the gradients at and beside Hf. In our tests it moved some heavy elements' by next to nothing, and Bi's in Bi₂Se₃ by over half."], "values": {"sites": {"Sc1": {"Vzz_1e21_V_per_m2": 0.85, "asymmetry": 0.0, "Vzz_axis": "along c", "isotope": "45Sc", "quadrupole_coupling_size_MHz": 4.52, "highest_NQR_line_MHz": 0.97}, "Sc2": {"Vzz_1e21_V_per_m2": -1.38, "asymmetry": 0.0, "Vzz_axis": "along c (along its bonds to Hf and Zn)", "isotope": "45Sc", "quadrupole_coupling_size_MHz": 7.36, "highest_NQR_line_MHz": 1.58}, "Hf1": {"Vzz_1e21_V_per_m2": -14.0, "asymmetry": 0.0, "isotope": "177Hf", "quadrupole_coupling_size_MHz": 1141, "highest_NQR_line_MHz": 245}, "Hf2": {"Vzz_1e21_V_per_m2": -8.22, "asymmetry": 0.0, "isotope": "177Hf", "quadrupole_coupling_size_MHz": 670, "highest_NQR_line_MHz": 144}, "Hf3": {"Vzz_1e21_V_per_m2": -15.8, "asymmetry": 0.0, "isotope": "177Hf", "quadrupole_coupling_size_MHz": 1286, "highest_NQR_line_MHz": 276}, "Zn1": {"Vzz_1e21_V_per_m2": -1.29, "asymmetry": 0.0, "isotope": "67Zn", "quadrupole_coupling_size_MHz": 3.81, "highest_NQR_line_MHz": 1.14}, "Zn2": {"Vzz_1e21_V_per_m2": -2.81, "asymmetry": 0.0, "isotope": "67Zn", "quadrupole_coupling_size_MHz": 8.3, "highest_NQR_line_MHz": 2.49}}}, "structure": {"cell": {"a": 4.814, "c": 21.206}, "sites": [["Sc", "3a", 0, 0, 0], ["Sc", "3a", 0, 0, 0.4293], ["Hf", "3a", 0, 0, 0.1657], ["Hf", "3a", 0, 0, 0.5737], ["Hf", "3a", 0, 0, 0.8399], ["Zn", "3a", 0, 0, 0.2961], ["Zn", "3a", 0, 0, 0.7077]], "relaxed_in": "r²SCAN", "starting_structure": "a calculated one from the Open Quantum Materials Database"}, "ground_state": {"method": "r²SCAN", "program": "dft", "energy_above_hull_meV_per_atom": 92, "magnetic_order": "none"}, "notes_on_the_results": {"notes": ["At Hf1, Hf2, Hf3, Zn1 and Zn2, a coarser mesh of k-points may change the gradient by up to a quarter, or by 0.04 × 10²¹ V/m² where it is small."]}, "run_times": {"this_property": ["r²SCAN single point with electric field gradients (7 atoms, 2,916 k-points): 15 s on 16 vCPUs (AMD EPYC).", "r²SCAN single point with electric field gradients (7 atoms, 1,323 k-points): 49 s on 4 vCPUs (Intel Xeon).", "Together these used 7.3 vCPU-minutes."]}}